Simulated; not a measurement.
{"subject": "A step of wet etching: the Al–As bond of AlCl₂(H₂O)–AsH₂, attacked in water by H₃PO₄, with 3 further water molecules", "context": "The cluster is a free molecule that stands for one site of AlAs, with no lattice to hold it. A metal starts with at most four neighbours here, fewer than it has in many solids, and so may react far more easily than its film. Its levels include its uptake of water, which is taken to be fast, so they aren't like for like with a nonmetal's. It can take up only the case's own few waters, which it shares with any second metal, so it may still have too few. The etchant is met in hot phosphoric acid. Clusters and etchants are crossed systematically, so this needn't be a workable etch, and one step's rate isn't a film's etch rate.", "cluster_smiles": "[OH2]->[Al:1]([Cl])([Cl])[AsH2:2]", "etchant_smiles": "[OH:3]P(O)(O)=O", "numbered_atoms": "1 is the centre, 2 leaves it, and 3 or an atom like it attacks. Protons on N, O, S and halogens are free to move, so the names are of the starting forms.", "total_charge": 0, "method": {"search": "A learned potential (OrbMol-v2), with a correction for the solvent that we fitted to DFT, searched at random for the complexes, intermediates and saddles, with protons passing directly or by way of the other molecules. It kept only paths on which the named etchant breaks the named bond, though a water may bind the centre too, and which leave the cluster's other bonds whole. So an attack by another of the molecules, on another bond or on a capping group may be faster. Most of that search ran on a quicker network that we taught to copy the potential, which then refined the lowest. A second search tried more of the waters on each metal, and other ways of sharing them and their protons, at the minima and saddles of the likelier paths, and a third did so again at those that then seemed to decide the barrier. DFT converged those that seemed clearly lower, and ωB97M-V chose among them. B3LYP-D4 binds each of a metal's ligands about 10 kJ/mol more weakly than ωB97M-V. That, and its liking for H₃O⁺, were then allowed for in choosing those forms, the paths and the side wells. All structures are closed shells, so no path by way of radicals, or of the solid's own electrons and holes, was searched.", "structures_and_vibrations": "B3LYP-D4 in PySCF, in a C-PCM continuum of water with SMD's radii (but at least 2 Å for metals), then converged the lowest candidates, followed each saddle downhill to both its ends by relaxations in short steps, and gave the vibrations, by differences of its forces. Its basis is def2-SVP on H to F, and def2-TZVP on heavier atoms without the main groups' f functions, with diffuse functions on N, chalcogens and halogens. Every structure, vibration and energy here is from DFT or beyond. ", "energies": "Final energies are single points by PySCF, in the def2-TZVPD basis with density fitting, in SMD's continuum of water at 25 °C, with SMD18's radii for Br and I and at least 2 Å for each metal. Elements past Kr have def2's scalar-relativistic core potentials, and there is no other relativity, no spin–orbit coupling and no counterpoise correction. The second continuum is C-PCM, with 1.2 times the van der Waals radii (1.32 Å for H, and at least 2.4 Å for metals) and no surface tensions. The values in a vacuum are on the same structures. There most ions with two or more negative charges don't bind their last electrons, which only the basis holds in. CCSD(T) is a composite estimate of its basis limit in a vacuum, with ωB97M-V's solvation energy added: Hartree–Fock in quadruple zeta, MP2's correlation extrapolated from triple and quadruple zeta (both by PySCF), and Psi4's DLPNO-CCSD(T) less its local MP2 in triple zeta, with its normal cut-offs, but for a tight one on pairs and looser ones on triples. The bases are jun-cc-pV(n+d)Z for H, B to F and Al to Cl, cc-pwCVnZ for the d block, and aug-cc-pwCVnZ less its highest diffuse shell for the heavier p block, with core potentials from Cu on. The d block's outer cores and the heavier p block's d shells are correlated, and other cores are frozen. On 14 small reactions of ours, the local approximation was 0.014 eV (0.6% of their mean size) from canonical CCSD(T) on average, and at most 0.04 eV (3%), and bound every complex a little too weakly.", "charges_and_bond_orders": "Charges, Wiberg's bond orders (both in intrinsic atomic orbitals) and frontier levels are ωB97M-V's in SMD. Atoms are numbered by their lines in that point's own structure, and angles are in degrees.", "free_energies": "A free energy adds to each method's energy the zero-point and thermal terms of a rigid rotor and harmonic oscillator, with Grimme's free-rotor entropy for soft modes, at 1 mol/L. Each state is the lowest arrangement that was found for it, with no symmetry number or entropy of conformers, so values are for one bond. Changes of conformer and of hydrogen bonds, the moves of protons away from an intermediate's centre or within the reactants' and products' complexes, and a metal's uptake of water are all taken to be fast.", "barriers_and_rates": "The barrier is the largest rise in free energy along the path, from the separate reactants, their complex, or any intermediate that is reached before that rise's top. B3LYP-D4, with estimated thermal terms, judges which minima off the path are so reached. But where such a minimum seemed deep enough to raise the barrier, and its way in lay within about 30 kJ/mol of that top, ωB97M-V at 25 °C settles it for all methods. Every method's barrier is along the path that is lowest by ωB97M-V, which needn't be its own lowest. Rates are Eyring's, with no tunnelling or recrossing. The continuum is that of pure water at 25 °C at every temperature, which is a rough stand-in for a hot or concentrated bath, and its own entropy is counted in the energy. Bringing molecules together costs a gas's entropy here, so a barrier from the separate reactants probably grows too fast with temperature, by roughly 15 kJ/mol in 100 K, and these rates give no reliable activation energy."}, "known_errors": "These calculations missed their check against measurements, in every method. On 31 measured rates of molecules in water, ωB97M-V's barriers are 13 kJ/mol (17%) off on average, which is over a hundredfold in rate. It orders 49 of 53 clearly different pairs of molecules' rates rightly, but its differences are about as far off as the measured ones are large. Against 19 etch rates of Si, Ge and their compounds, each taken as one site's barrier, it's 27 kJ/mol (30%) off, and orders only 16 of 21 clear pairs rightly, so it doesn't predict selectivities. Its 22 activation energies are 30 kJ/mol (51%) too low on average. No molecule tested an oxidation, fluoride's attack on Si, or any bond of Si or Ge but Si–O, and nothing tested HfO₂, ZrO₂, a low-k film or any III–V compound but AlN. For metals, ωB97M-V's barriers are 15 kJ/mol (29%) too low on average for eight exchanges on dissolved Al and Ga. Against nine etch rates of metals' oxides they are 44 (54%) too low, and order only 8 of 14 clear pairs rightly. In our own tests, three new searches in place of the one, with an earlier and less thorough way of following them up, moved 102 barriers by 4 kJ/mol (6%) on average, 13 of them by over 10, and by at most 26. Converging and vibrating the structures again in a triple-zeta basis on every atom moved 21 smaller cases' barriers by 1.2 kJ/mol (1.4%) on average, and by at most 4. The forces leave out the grid's response. Adding it, on a finer grid, moved 34 structures' free energies by 0.3 kJ/mol on average (0.4% of a typical barrier), and by at most 3.", "separate_reactants": {"about": "The zero of every level is the cluster alone at 1 mol/L, and the etchant together with its waters at 1 mol/L, each in the continuum. Its metal has taken up no more water there, so the other levels include any that it then binds.", "cluster": {"centre": "Al2", "centre's_charge": 0.99, "centre's_neighbours": [{"atoms": "Al2–As5", "group": "AsH₂, which leaves", "length_ang": 2.432, "bond_order": 0.9, "charge": -0.24}, {"atoms": "Al2–O1", "group": "OH₂", "length_ang": 1.892, "bond_order": 0.38, "charge": -0.7, "hydrogen_bonds_accepted": 0, "angle_from_the_leaving_atom": 106}, {"atoms": "Al2–Cl3", "group": "Cl", "length_ang": 2.174, "bond_order": 0.79, "charge": -0.47, "hydrogen_bonds_accepted": 0, "angle_from_the_leaving_atom": 114}, {"atoms": "Al2–Cl4", "group": "Cl", "length_ang": 2.169, "bond_order": 0.79, "charge": -0.47, "hydrogen_bonds_accepted": 0, "angle_from_the_leaving_atom": 120}], "highest_filled_eV": -8.731, "lowest_empty_eV": 0.503}, "etchant_with_its_waters": {"molecules": "H₃PO₄ + 3 H₂O", "highest_filled_eV": -11.023, "imaginary_modes_counted_as_real_per_cm": ["14i"]}}, "mechanism": "binding first: the metal takes a new group, beside its waters or in place of one, and the bond breaks afterwards", "lowest_path_found": [{"point": "the reactants' complex", "molecules": "AlAsH₄OCl₂ + H₃PO₄ + 3 H₂O", "free_energy_at_25_C_kJ_per_mol": {"ωB97M-V": -1.1, "PBE0-D3(BJ)": -13.7, "r²SCAN-D4": -10.4, "LC-ωPBE-D3(BJ)": -7.4, "ωB97M-V in C-PCM": -10.1}, "energy_without_thermal_terms_by_ωB97M-V_kJ_per_mol": -62.5, "centre": "Al2", "centre's_charge": 0.98, "centre's_neighbours": [{"atoms": "Al2–As5", "group": "AsH₂, which leaves", "length_ang": 2.441, "bond_order": 0.86, "charge": -0.25}, {"atoms": "Al2–O1", "group": "OH₂", "length_ang": 1.835, "bond_order": 0.43, "charge": -0.76, "hydrogen_bonds_accepted": 0, "angle_from_the_leaving_atom": 111}, {"atoms": "Al2–Cl3", "group": "Cl", "length_ang": 2.175, "bond_order": 0.79, "charge": -0.47, "hydrogen_bonds_accepted": 0, "angle_from_the_leaving_atom": 114}, {"atoms": "Al2–Cl4", "group": "Cl", "length_ang": 2.192, "bond_order": 0.75, "charge": -0.46, "hydrogen_bonds_accepted": 1, "angle_from_the_leaving_atom": 116}], "imaginary_modes_counted_as_real_per_cm": ["17i"]}, {"point": "saddle 1", "what": "Between the two ends of its descents, H14 moves from O10 to As5.", "unstable_mode_per_cm": "983i", "that_mode_mostly_changes": ["O10–H14", "As5–H14"], "free_energy_at_25_C_kJ_per_mol": {"ωB97M-V": 12.5, "PBE0-D3(BJ)": 11.5, "r²SCAN-D4": 2.1, "LC-ωPBE-D3(BJ)": 5.3, "ωB97M-V in C-PCM": -4.0}, "energy_without_thermal_terms_by_ωB97M-V_kJ_per_mol": -46.6, "centre": "Al2", "centre's_charge": 1.03, "centre's_neighbours": [{"atoms": "Al2–As5", "group": "AsH₂, which leaves", "length_ang": 2.543, "bond_order": 0.65, "charge": -0.1}, {"atoms": "Al2–O1", "group": "OH₂", "length_ang": 1.964, "bond_order": 0.34, "charge": -0.73, "hydrogen_bonds_accepted": 0, "angle_from_the_leaving_atom": 93}, {"atoms": "Al2–Cl3", "group": "Cl", "length_ang": 2.299, "bond_order": 0.63, "charge": -0.56, "hydrogen_bonds_accepted": 0, "angle_from_the_leaving_atom": 95}, {"atoms": "Al2–Cl4", "group": "Cl", "length_ang": 2.32, "bond_order": 0.61, "charge": -0.57, "hydrogen_bonds_accepted": 0, "angle_from_the_leaving_atom": 96}, {"atoms": "Al2–O11", "group": "OH₂", "length_ang": 1.964, "bond_order": 0.34, "charge": -0.72, "hydrogen_bonds_accepted": 0, "angle_from_the_leaving_atom": 89}, {"atoms": "Al2–O12", "group": "OH₂", "length_ang": 2.003, "bond_order": 0.31, "charge": -0.69, "hydrogen_bonds_accepted": 0, "angle_from_the_leaving_atom": 172}], "other_changing_bonds": [{"atoms": "As5–H14", "length_ang": 1.832, "bond_order": 0.47}, {"atoms": "O10–H14", "length_ang": 1.193, "bond_order": 0.43}], "other_imaginary_modes_counted_as_real_per_cm": ["38i"]}, {"point": "intermediate 1", "what": "an intermediate with the bond whole, and no new group other than water on the metal", "molecules": "AlAsH₉O₃Cl₂⁺ + H₂PO₄⁻ + H₂O", "free_energy_at_25_C_kJ_per_mol": {"ωB97M-V": -68.3, "PBE0-D3(BJ)": -60.8, "r²SCAN-D4": -71.8, "LC-ωPBE-D3(BJ)": -74.7, "ωB97M-V in C-PCM": -77.3}, "energy_without_thermal_terms_by_ωB97M-V_kJ_per_mol": -130.9, "centre": "Al2", "centre's_charge": 1.1, "centre's_neighbours": [{"atoms": "Al2–As5", "group": "AsH₃, which leaves", "length_ang": 2.716, "bond_order": 0.44, "charge": 0.28}, {"atoms": "Al2–O1", "group": "OH₂", "length_ang": 1.904, "bond_order": 0.37, "charge": -0.73, "hydrogen_bonds_accepted": 0, "angle_from_the_leaving_atom": 88}, {"atoms": "Al2–Cl3", "group": "Cl", "length_ang": 2.281, "bond_order": 0.65, "charge": -0.54, "hydrogen_bonds_accepted": 0, "angle_from_the_leaving_atom": 89}, {"atoms": "Al2–Cl4", "group": "Cl", "length_ang": 2.282, "bond_order": 0.64, "charge": -0.55, "hydrogen_bonds_accepted": 0, "angle_from_the_leaving_atom": 88}, {"atoms": "Al2–O11", "group": "OH₂", "length_ang": 1.927, "bond_order": 0.36, "charge": -0.72, "hydrogen_bonds_accepted": 0, "angle_from_the_leaving_atom": 85}, {"atoms": "Al2–O13", "group": "OH₂", "length_ang": 1.917, "bond_order": 0.37, "charge": -0.72, "hydrogen_bonds_accepted": 0, "angle_from_the_leaving_atom": 177}]}, {"point": "saddle 2", "what": "Between the two ends of its descents, Al2–O6 forms.", "unstable_mode_per_cm": "68i", "that_mode_mostly_changes": ["Al2–O6"], "free_energy_at_25_C_kJ_per_mol": {"ωB97M-V": -17.1, "PBE0-D3(BJ)": -11.1, "r²SCAN-D4": -22.1, "LC-ωPBE-D3(BJ)": -25.1, "ωB97M-V in C-PCM": -12.1}, "energy_without_thermal_terms_by_ωB97M-V_kJ_per_mol": -90.4, "centre": "Al2", "centre's_charge": 1.06, "centre's_neighbours": [{"atoms": "Al2–As5", "group": "AsH₃, which leaves", "length_ang": 2.63, "bond_order": 0.52, "charge": 0.31}, {"atoms": "Al2–O1", "group": "OH₂", "length_ang": 1.909, "bond_order": 0.38, "charge": -0.72, "hydrogen_bonds_accepted": 0, "angle_from_the_leaving_atom": 166}, {"atoms": "Al2–Cl3", "group": "Cl", "length_ang": 2.236, "bond_order": 0.69, "charge": -0.51, "hydrogen_bonds_accepted": 0, "angle_from_the_leaving_atom": 87}, {"atoms": "Al2–Cl4", "group": "Cl", "length_ang": 2.204, "bond_order": 0.73, "charge": -0.5, "hydrogen_bonds_accepted": 0, "angle_from_the_leaving_atom": 95}, {"atoms": "Al2–O6", "group": "O(P)", "length_ang": 2.841, "bond_order": 0.11, "charge": -1.02, "hydrogen_bonds_accepted": 1, "angle_from_the_leaving_atom": 82}, {"atoms": "Al2–O11", "group": "OH₂", "length_ang": 1.866, "bond_order": 0.42, "charge": -0.74, "hydrogen_bonds_accepted": 0, "angle_from_the_leaving_atom": 87}]}, {"point": "intermediate 2", "what": "an intermediate with the bond whole, and a new group other than water on the metal", "molecules": "AlAsH₉PO₆Cl₂ + 2 H₂O", "free_energy_at_25_C_kJ_per_mol": {"ωB97M-V": -90.7, "PBE0-D3(BJ)": -78.8, "r²SCAN-D4": -89.0, "LC-ωPBE-D3(BJ)": -96.5, "ωB97M-V in C-PCM": -101.1}, "energy_without_thermal_terms_by_ωB97M-V_kJ_per_mol": -156.0, "centre": "Al2", "centre's_charge": 1.09, "centre's_neighbours": [{"atoms": "Al2–As5", "group": "AsH₃, which leaves", "length_ang": 2.727, "bond_order": 0.44, "charge": 0.28}, {"atoms": "Al2–O1", "group": "OH₂", "length_ang": 1.946, "bond_order": 0.34, "charge": -0.72, "hydrogen_bonds_accepted": 0, "angle_from_the_leaving_atom": 85}, {"atoms": "Al2–Cl3", "group": "Cl", "length_ang": 2.272, "bond_order": 0.65, "charge": -0.54, "hydrogen_bonds_accepted": 0, "angle_from_the_leaving_atom": 89}, {"atoms": "Al2–Cl4", "group": "Cl", "length_ang": 2.337, "bond_order": 0.58, "charge": -0.53, "hydrogen_bonds_accepted": 1, "angle_from_the_leaving_atom": 87}, {"atoms": "Al2–O10", "group": "O(P)", "length_ang": 1.823, "bond_order": 0.44, "charge": -1.0, "hydrogen_bonds_accepted": 0, "angle_from_the_leaving_atom": 91}, {"atoms": "Al2–O11", "group": "OH₂", "length_ang": 1.913, "bond_order": 0.37, "charge": -0.72, "hydrogen_bonds_accepted": 0, "angle_from_the_leaving_atom": 178}], "imaginary_modes_counted_as_real_per_cm": ["33i"]}, {"point": "saddle 3", "what": "Between the two ends of its descents, Al2–As5 breaks.", "unstable_mode_per_cm": "32i", "that_mode_mostly_changes": ["Al2–As5"], "free_energy_at_25_C_kJ_per_mol": {"ωB97M-V": -88.9, "PBE0-D3(BJ)": -73.6, "r²SCAN-D4": -88.2, "LC-ωPBE-D3(BJ)": -85.9, "ωB97M-V in C-PCM": -103.2}, "energy_without_thermal_terms_by_ωB97M-V_kJ_per_mol": -148.2, "centre": "Al2", "centre's_charge": 1.21, "centre's_neighbours": [{"atoms": "Al2–As5", "group": "AsH₃, which leaves", "length_ang": 3.569, "bond_order": 0.12, "charge": 0.14}, {"atoms": "Al2–O1", "group": "OH₂", "length_ang": 1.892, "bond_order": 0.39, "charge": -0.72, "hydrogen_bonds_accepted": 0, "angle_from_the_leaving_atom": 72}, {"atoms": "Al2–Cl3", "group": "Cl", "length_ang": 2.255, "bond_order": 0.69, "charge": -0.53, "hydrogen_bonds_accepted": 0, "angle_from_the_leaving_atom": 93}, {"atoms": "Al2–Cl4", "group": "Cl", "length_ang": 2.273, "bond_order": 0.66, "charge": -0.5, "hydrogen_bonds_accepted": 1, "angle_from_the_leaving_atom": 79}, {"atoms": "Al2–O10", "group": "O(P)", "length_ang": 1.812, "bond_order": 0.45, "charge": -1.01, "hydrogen_bonds_accepted": 0, "angle_from_the_leaving_atom": 80}, {"atoms": "Al2–O11", "group": "OH₂", "length_ang": 1.86, "bond_order": 0.4, "charge": -0.73, "hydrogen_bonds_accepted": 0, "angle_from_the_leaving_atom": 170}], "other_imaginary_modes_counted_as_real_per_cm": ["9i"]}, {"point": "the products' complex", "molecules": "AlH₈PO₇Cl₂ + AsH₃ + H₂O", "free_energy_at_25_C_kJ_per_mol": {"ωB97M-V": -115.1, "PBE0-D3(BJ)": -97.3, "r²SCAN-D4": -113.2, "LC-ωPBE-D3(BJ)": -111.9, "ωB97M-V in C-PCM": -122.6}, "energy_without_thermal_terms_by_ωB97M-V_kJ_per_mol": -180.3, "centre": "Al2", "centre's_charge": 1.21, "centre's_neighbours": [{"atoms": "Al2–As5", "group": "AsH₃, which leaves", "length_ang": 4.646, "bond_order": 0, "charge": 0.13}, {"atoms": "Al2–O1", "group": "OH₂", "length_ang": 1.916, "bond_order": 0.37, "charge": -0.72, "hydrogen_bonds_accepted": 0}, {"atoms": "Al2–Cl3", "group": "Cl", "length_ang": 2.288, "bond_order": 0.64, "charge": -0.56, "hydrogen_bonds_accepted": 0}, {"atoms": "Al2–Cl4", "group": "Cl", "length_ang": 2.347, "bond_order": 0.58, "charge": -0.53, "hydrogen_bonds_accepted": 1}, {"atoms": "Al2–O6", "group": "O(P)", "length_ang": 1.829, "bond_order": 0.45, "charge": -1.01, "hydrogen_bonds_accepted": 0}, {"atoms": "Al2–O11", "group": "OH₂", "length_ang": 1.998, "bond_order": 0.31, "charge": -0.7, "hydrogen_bonds_accepted": 0}, {"atoms": "Al2–O13", "group": "OH₂", "length_ang": 1.955, "bond_order": 0.34, "charge": -0.69, "hydrogen_bonds_accepted": 0}]}], "barrier": {"at_25_C_kJ_per_mol": {"ωB97M-V": 51.2, "PBE0-D3(BJ)": 49.7, "r²SCAN-D4": 49.7, "LC-ωPBE-D3(BJ)": 49.6, "ωB97M-V in C-PCM": 65.2}, "range_over_the_methods_kJ_per_mol": 15.6, "that_range_as_percent_of_ωB97M-V's_barrier": 30, "by_ωB97M-V_it_runs": "from intermediate 1 to saddle 2", "its_parts_by_ωB97M-V_kJ_per_mol": {"energy_in_a_vacuum": 52.3, "the_continuum": -11.8, "zero_point_energy": 5.4, "thermal_enthalpy": -3.7, "minus_T_times_entropy": 9.0}, "the_same_rise_by_the_structures'_B3LYP-D4_kJ_per_mol": 46.3}, "rates": [{"celsius": 25, "barrier_by_ωB97M-V_kJ_per_mol": 51.2, "log10_of_the_rate_per_second_with_1_mol_per_L_of_etchant": {"ωB97M-V": 3.8, "PBE0-D3(BJ)": 4.1, "r²SCAN-D4": 4.1, "LC-ωPBE-D3(BJ)": 4.1, "ωB97M-V in C-PCM": 1.4}}, {"celsius": 80, "barrier_by_ωB97M-V_kJ_per_mol": 52.5, "log10_of_the_rate_per_second_with_1_mol_per_L_of_etchant": {"ωB97M-V": 5.1, "PBE0-D3(BJ)": 5.3, "r²SCAN-D4": 5.3, "LC-ωPBE-D3(BJ)": 5.3, "ωB97M-V in C-PCM": 3.0}}, {"celsius": 160, "barrier_by_ωB97M-V_kJ_per_mol": 54.5, "log10_of_the_rate_per_second_with_1_mol_per_L_of_etchant": {"ωB97M-V": 6.4, "PBE0-D3(BJ)": 6.6, "r²SCAN-D4": 6.6, "LC-ωPBE-D3(BJ)": 6.6, "ωB97M-V in C-PCM": 4.7}}], "another_path": {"mechanism": "binding first: the metal takes a new group, beside its waters or in place of one, and the bond breaks afterwards", "points": ["the reactants' complex", "saddle 1", "intermediate 1", {"point": "saddle 4", "what": "Between the two ends of its descents, Al2–O6 forms.", "unstable_mode_per_cm": "60i", "that_mode_mostly_changes": ["Al2–O6"], "free_energy_at_25_C_kJ_per_mol": {"ωB97M-V": -13.2, "PBE0-D3(BJ)": -6.0, "r²SCAN-D4": -16.2, "LC-ωPBE-D3(BJ)": -21.4, "ωB97M-V in C-PCM": 2.9}, "energy_without_thermal_terms_by_ωB97M-V_kJ_per_mol": -87.5, "centre": "Al2", "centre's_charge": 1.06, "centre's_neighbours": [{"atoms": "Al2–As5", "group": "AsH₃, which leaves", "length_ang": 2.624, "bond_order": 0.53, "charge": 0.31}, {"atoms": "Al2–O1", "group": "OH₂", "length_ang": 1.897, "bond_order": 0.39, "charge": -0.73, "hydrogen_bonds_accepted": 0, "angle_from_the_leaving_atom": 165}, {"atoms": "Al2–Cl3", "group": "Cl", "length_ang": 2.211, "bond_order": 0.72, "charge": -0.51, "hydrogen_bonds_accepted": 0, "angle_from_the_leaving_atom": 96}, {"atoms": "Al2–Cl4", "group": "Cl", "length_ang": 2.245, "bond_order": 0.68, "charge": -0.52, "hydrogen_bonds_accepted": 0, "angle_from_the_leaving_atom": 86}, {"atoms": "Al2–O6", "group": "OH(P)", "length_ang": 2.619, "bond_order": 0.14, "charge": -0.84, "hydrogen_bonds_accepted": 0, "angle_from_the_leaving_atom": 82}, {"atoms": "Al2–O11", "group": "OH₂", "length_ang": 1.888, "bond_order": 0.4, "charge": -0.73, "hydrogen_bonds_accepted": 0, "angle_from_the_leaving_atom": 88}]}, {"point": "intermediate 3", "what": "an intermediate with the bond whole, and a new group other than water on the metal", "molecules": "AlAsH₉PO₆Cl₂ + 2 H₂O", "free_energy_at_25_C_kJ_per_mol": {"ωB97M-V": -45.5, "PBE0-D3(BJ)": -38.0, "r²SCAN-D4": -49.5, "LC-ωPBE-D3(BJ)": -54.8, "ωB97M-V in C-PCM": -45.0}, "energy_without_thermal_terms_by_ωB97M-V_kJ_per_mol": -110.5, "centre": "Al2", "centre's_charge": 1.07, "centre's_neighbours": [{"atoms": "Al2–As5", "group": "AsH₃, which leaves", "length_ang": 2.678, "bond_order": 0.48, "charge": 0.29}, {"atoms": "Al2–O1", "group": "OH₂", "length_ang": 1.938, "bond_order": 0.35, "charge": -0.73, "hydrogen_bonds_accepted": 0, "angle_from_the_leaving_atom": 86}, {"atoms": "Al2–Cl3", "group": "Cl", "length_ang": 2.264, "bond_order": 0.66, "charge": -0.53, "hydrogen_bonds_accepted": 0, "angle_from_the_leaving_atom": 93}, {"atoms": "Al2–Cl4", "group": "Cl", "length_ang": 2.284, "bond_order": 0.64, "charge": -0.53, "hydrogen_bonds_accepted": 0, "angle_from_the_leaving_atom": 87}, {"atoms": "Al2–O6", "group": "OH(P)", "length_ang": 1.981, "bond_order": 0.33, "charge": -0.83, "hydrogen_bonds_accepted": 0, "angle_from_the_leaving_atom": 87}, {"atoms": "Al2–O11", "group": "OH₂", "length_ang": 1.908, "bond_order": 0.38, "charge": -0.72, "hydrogen_bonds_accepted": 0, "angle_from_the_leaving_atom": 173}]}, {"point": "saddle 5", "what": "Between the two ends of its descents, H23 moves from O6 to O12.", "unstable_mode_per_cm": "551i", "that_mode_mostly_changes": ["O12–H23", "O6–H23"], "free_energy_at_25_C_kJ_per_mol": {"ωB97M-V": -38.4, "PBE0-D3(BJ)": -34.5, "r²SCAN-D4": -45.7, "LC-ωPBE-D3(BJ)": -49.9, "ωB97M-V in C-PCM": -19.4}, "energy_without_thermal_terms_by_ωB97M-V_kJ_per_mol": -104.9, "centre": "Al2", "centre's_charge": 1.07, "centre's_neighbours": [{"atoms": "Al2–As5", "group": "AsH₃, which leaves", "length_ang": 2.649, "bond_order": 0.5, "charge": 0.3}, {"atoms": "Al2–O1", "group": "OH₂", "length_ang": 1.913, "bond_order": 0.37, "charge": -0.73, "hydrogen_bonds_accepted": 0, "angle_from_the_leaving_atom": 178}, {"atoms": "Al2–Cl3", "group": "Cl", "length_ang": 2.285, "bond_order": 0.64, "charge": -0.54, "hydrogen_bonds_accepted": 0, "angle_from_the_leaving_atom": 90}, {"atoms": "Al2–Cl4", "group": "Cl", "length_ang": 2.326, "bond_order": 0.59, "charge": -0.52, "hydrogen_bonds_accepted": 1, "angle_from_the_leaving_atom": 86}, {"atoms": "Al2–O6", "group": "OH(P)", "length_ang": 1.92, "bond_order": 0.38, "charge": -0.9, "hydrogen_bonds_accepted": 0, "angle_from_the_leaving_atom": 89}, {"atoms": "Al2–O11", "group": "OH₂", "length_ang": 1.95, "bond_order": 0.34, "charge": -0.71, "hydrogen_bonds_accepted": 0, "angle_from_the_leaving_atom": 90}], "other_changing_bonds": [{"atoms": "O6–H23", "length_ang": 1.187, "bond_order": 0.43}, {"atoms": "O12–H23", "length_ang": 1.232, "bond_order": 0.39}]}, "intermediate 2", "saddle 3", "the products' complex"], "barrier_at_25_C_kJ_per_mol": {"ωB97M-V": 55.0, "PBE0-D3(BJ)": 54.8, "r²SCAN-D4": 55.7, "LC-ωPBE-D3(BJ)": 53.4, "ωB97M-V in C-PCM": 80.2}}, "a_third_path": {"mechanism": "binding first: the metal takes a new group, beside its waters or in place of one, and the bond breaks afterwards", "points": ["the reactants' complex", {"point": "saddle 6", "what": "Between the two ends of its descents, Al2–O10 forms and H14 moves from O10 to O12.", "unstable_mode_per_cm": "576i", "that_mode_mostly_changes": ["O12–H14", "O10–H14"], "free_energy_at_25_C_kJ_per_mol": {"ωB97M-V": 19.9, "PBE0-D3(BJ)": 11.1, "r²SCAN-D4": 9.1, "LC-ωPBE-D3(BJ)": 13.3, "ωB97M-V in C-PCM": 14.0}, "energy_without_thermal_terms_by_ωB97M-V_kJ_per_mol": -41.0, "centre": "Al2", "centre's_charge": 0.98, "centre's_neighbours": [{"atoms": "Al2–As5", "group": "AsH₂, which leaves", "length_ang": 2.457, "bond_order": 0.82, "charge": -0.26}, {"atoms": "Al2–O1", "group": "OH₂", "length_ang": 1.87, "bond_order": 0.41, "charge": -0.73, "hydrogen_bonds_accepted": 0, "angle_from_the_leaving_atom": 122}, {"atoms": "Al2–Cl3", "group": "Cl", "length_ang": 2.197, "bond_order": 0.75, "charge": -0.49, "hydrogen_bonds_accepted": 0, "angle_from_the_leaving_atom": 124}, {"atoms": "Al2–Cl4", "group": "Cl", "length_ang": 2.298, "bond_order": 0.64, "charge": -0.56, "hydrogen_bonds_accepted": 0, "angle_from_the_leaving_atom": 98}, {"atoms": "Al2–O10", "group": "OH(P)", "length_ang": 2.164, "bond_order": 0.25, "charge": -0.89, "hydrogen_bonds_accepted": 0, "angle_from_the_leaving_atom": 84}], "other_changing_bonds": [{"atoms": "O10–H14", "length_ang": 1.19, "bond_order": 0.43}, {"atoms": "O12–H14", "length_ang": 1.231, "bond_order": 0.4}]}, {"point": "intermediate 4", "what": "an intermediate with the bond whole, and a new group other than water on the metal", "molecules": "AlAsH₅PO₄Cl₂ + 4 H₂O", "free_energy_at_25_C_kJ_per_mol": {"ωB97M-V": -25.0, "PBE0-D3(BJ)": -39.3, "r²SCAN-D4": -36.4, "LC-ωPBE-D3(BJ)": -32.4, "ωB97M-V in C-PCM": -40.7}, "energy_without_thermal_terms_by_ωB97M-V_kJ_per_mol": -85.1, "centre": "Al2", "centre's_charge": 0.96, "centre's_neighbours": [{"atoms": "Al2–As5", "group": "AsH₂, which leaves", "length_ang": 2.436, "bond_order": 0.87, "charge": -0.24}, {"atoms": "Al2–Cl3", "group": "Cl", "length_ang": 2.198, "bond_order": 0.74, "charge": -0.46, "hydrogen_bonds_accepted": 1, "angle_from_the_leaving_atom": 117}, {"atoms": "Al2–Cl4", "group": "Cl", "length_ang": 2.191, "bond_order": 0.75, "charge": -0.47, "hydrogen_bonds_accepted": 1, "angle_from_the_leaving_atom": 112}, {"atoms": "Al2–O10", "group": "O(P)", "length_ang": 1.777, "bond_order": 0.5, "charge": -0.99, "hydrogen_bonds_accepted": 0, "angle_from_the_leaving_atom": 107}]}, {"point": "saddle 7", "what": "Between the two ends of its descents, H18 moves from O6 to O11 and H22 moves from O11 to As5.", "unstable_mode_per_cm": "849i", "that_mode_mostly_changes": ["O11–H22", "As5–H22"], "free_energy_at_25_C_kJ_per_mol": {"ωB97M-V": -2.4, "PBE0-D3(BJ)": -6.1, "r²SCAN-D4": -14.4, "LC-ωPBE-D3(BJ)": -11.0, "ωB97M-V in C-PCM": -16.5}, "energy_without_thermal_terms_by_ωB97M-V_kJ_per_mol": -67.8, "centre": "Al2", "centre's_charge": 1.03, "centre's_neighbours": [{"atoms": "Al2–As5", "group": "AsH₂, which leaves", "length_ang": 2.561, "bond_order": 0.64, "charge": -0.13}, {"atoms": "Al2–O1", "group": "OH₂", "length_ang": 1.964, "bond_order": 0.34, "charge": -0.71, "hydrogen_bonds_accepted": 0, "angle_from_the_leaving_atom": 175}, {"atoms": "Al2–Cl3", "group": "Cl", "length_ang": 2.368, "bond_order": 0.56, "charge": -0.53, "hydrogen_bonds_accepted": 1, "angle_from_the_leaving_atom": 92}, {"atoms": "Al2–Cl4", "group": "Cl", "length_ang": 2.305, "bond_order": 0.62, "charge": -0.56, "hydrogen_bonds_accepted": 0, "angle_from_the_leaving_atom": 97}, {"atoms": "Al2–O10", "group": "O(P)", "length_ang": 1.856, "bond_order": 0.42, "charge": -1.01, "hydrogen_bonds_accepted": 0, "angle_from_the_leaving_atom": 90}, {"atoms": "Al2–O13", "group": "OH₂", "length_ang": 2.014, "bond_order": 0.3, "charge": -0.69, "hydrogen_bonds_accepted": 0, "angle_from_the_leaving_atom": 90}], "other_changing_bonds": [{"atoms": "As5–H22", "length_ang": 1.868, "bond_order": 0.45}, {"atoms": "O6–H18", "length_ang": 1.544, "bond_order": 0.18}, {"atoms": "O11–H18", "length_ang": 1.029, "bond_order": 0.65}, {"atoms": "O11–H22", "length_ang": 1.177, "bond_order": 0.46}]}, "intermediate 2", "saddle 3", "the products' complex"], "barrier_at_25_C_kJ_per_mol": {"ωB97M-V": 22.5, "PBE0-D3(BJ)": 33.2, "r²SCAN-D4": 22.0, "LC-ωPBE-D3(BJ)": 21.4, "ωB97M-V in C-PCM": 24.2}}, "net_reaction": {"about": "That bond's reaction with the neutral reagent, between separate molecules in the continuum with no explicit water, each at 1 mol/L but for water, which is pure. Against eight measured equilibria, ωB97M-V's net reactions are 28 kJ/mol (109%) too favourable for the four in which HF replaces a borate's OH, and 6 (47%) off on average for the rest.", "smiles": "O=P(O)(O)O + [OH2]->[Al]([Cl])([Cl])[AsH2] >> O=P(O)(O)[O][Al](<-[OH2])([Cl])[Cl] + [AsH3]", "free_energy_at_25_C_kJ_per_mol": {"ωB97M-V": -111.1, "PBE0-D3(BJ)": -101.7, "r²SCAN-D4": -114.4, "LC-ωPBE-D3(BJ)": -108.0, "CCSD(T)": -111.4, "ωB97M-V in C-PCM": -118.4}, "energy_without_thermal_terms_by_ωB97M-V_kJ_per_mol": -115.8}, "other_saddles_or_held_points": {"about": "These are the structures' own B3LYP-D4 energies, with no thermal terms, above the reactants' complex. None is on the paths above.", "list": [{"between": ["the products' complex", "intermediate 4"], "is_a_saddle": true, "energy_kJ_per_mol": 26.4, "changing_bonds_ang": ["Al–As 2.51", "As–H 1.81", "O–H 1.55", "O–H 1.02", "O–H 1.21"]}, {"between": ["the reactants' complex", "an intermediate with the bond whole, and a new group other than water on the metal"], "is_a_saddle": true, "energy_kJ_per_mol": 43.2, "changing_bonds_ang": ["Al–O 2.24", "O–H 1.25", "O–H 1.16"]}, {"between": ["intermediate 4", "an intermediate with the bond whole, and a new group other than water on the metal"], "is_a_saddle": true, "energy_kJ_per_mol": 43.3, "changing_bonds_ang": ["O–H 1.25", "O–H 1.18"]}]}, "starts_in_the_search": 8476, "series": ["AlCl₂(H₂O) bound to an element of group V, in which what changes is the group that leaves", "AlCl₂(H₂O)–AsH₂ with each etchant"], "structures_ang": {"the separate cluster": ["O 1.563 0.626 0.240", "Al -0.317 0.415 0.195", "Cl -1.082 2.288 -0.600", "Cl -0.775 0.290 2.311", "As -0.726 -1.506 -1.238", "H 2.083 0.505 -0.577", "H 2.002 1.318 0.768", "H -2.233 -1.429 -0.996", "H -0.516 -2.506 -0.104"], "the reactants' complex": ["O -0.676 -1.214 -1.215", "Al 0.303 -0.145 -2.341", "Cl 0.918 -1.513 -3.916", "Cl -1.209 1.230 -3.135", "As 2.173 0.874 -1.149", "O -2.199 1.032 2.928", "P -1.122 0.543 1.873", "O -1.863 -0.134 0.771", "O -0.274 1.770 1.405", "O -0.141 -0.344 2.691", "O 0.611 -3.269 -0.175", "O -1.212 3.216 -0.506", "O 1.824 -1.378 1.473", "H 0.668 -0.757 2.182", "H -0.224 -2.035 -0.853", "H 1.603 2.284 -1.121", "H 3.018 1.123 -2.393", "H -1.847 1.508 3.701", "H -1.161 -0.777 -0.427", "H -0.671 2.338 0.655", "H 0.068 -3.944 0.264", "H 1.174 -3.756 -0.800", "H -2.129 3.488 -0.340", "H -1.253 2.674 -1.318", "H 2.159 -0.714 0.837", "H 1.463 -2.101 0.909"], "saddle 1": ["O -1.247 1.790 -0.977", "Al -1.742 -0.098 -1.192", "Cl -2.228 -2.269 -1.774", "Cl -3.954 0.584 -1.025", "As -1.409 -0.593 1.281", "O 3.729 -0.620 2.209", "P 2.434 -1.037 1.388", "O 2.103 -0.075 0.294", "O 2.900 -2.390 0.708", "O 1.308 -1.298 2.398", "O 0.175 -0.401 -1.490", "O -1.730 0.320 -3.151", "O 0.752 2.283 0.628", "H 0.204 -1.056 2.016", "H -0.478 1.998 -0.349", "H -2.505 -1.550 1.704", "H -1.936 0.614 2.033", "H 3.617 0.155 2.788", "H -1.993 2.351 -0.707", "H 3.057 -3.134 1.315", "H 0.871 -0.292 -0.780", "H 0.546 -0.057 -2.317", "H -1.912 1.236 -3.421", "H -2.276 -0.254 -3.716", "H 1.291 1.456 0.598", "H 0.425 2.336 1.540"], "intermediate 1": ["O -0.209 -0.397 -1.406", "Al -1.867 -0.063 -0.531", "Cl -3.757 0.262 0.704", "Cl -2.942 -0.550 -2.484", "As -1.988 -2.712 0.059", "O 3.421 -0.802 1.767", "P 2.599 -0.076 0.600", "O 2.020 -1.074 -0.360", "O 3.773 0.686 -0.163", "O 1.614 0.905 1.195", "O -0.843 0.084 1.095", "O 0.603 2.889 -0.375", "O -1.674 1.801 -0.930", "H 1.151 2.984 -1.169", "H 0.671 -0.694 -0.975", "H -3.291 -3.447 -0.149", "H -1.085 -3.669 -0.685", "H -1.695 -3.193 1.462", "H -0.259 -0.778 -2.297", "H 4.190 1.406 0.342", "H -1.321 0.412 1.872", "H 0.113 0.420 1.145", "H 2.865 -1.244 2.433", "H 1.062 2.212 0.182", "H -0.777 2.246 -0.725", "H -2.373 2.392 -0.606"], "saddle 2": ["O 1.888 -0.356 1.284", "Al 1.422 1.129 0.177", "Cl 2.786 0.452 -1.461", "Cl 2.578 2.685 1.226", "As 0.356 2.760 -1.588", "O -0.297 -0.737 -1.102", "P -0.320 -2.114 -0.520", "O -1.808 -2.699 -0.414", "O 0.441 -3.055 -1.572", "O 0.261 -2.292 0.864", "O -0.207 1.203 1.085", "O -2.293 0.950 -0.490", "O -0.916 -0.667 2.774", "H 2.811 -0.656 1.228", "H 1.298 -1.185 1.173", "H -0.308 2.161 -2.799", "H -0.693 3.767 -1.190", "H -0.420 -0.718 3.605", "H -2.325 -2.632 -1.235", "H 0.548 -3.977 -1.282", "H -1.047 1.256 0.534", "H -0.415 0.530 1.812", "H -2.413 1.647 -1.153", "H -1.692 0.284 -0.908", "H 1.343 3.672 -2.268", "H -0.577 -1.409 2.221"], "intermediate 2": ["O -1.066 1.817 0.692", "Al -1.372 -0.037 0.183", "Cl -3.501 0.138 0.958", "Cl -1.488 -2.342 -0.181", "As -0.569 -0.627 2.722", "O 2.794 0.103 0.359", "P 1.732 -0.610 -0.396", "O 2.058 -0.703 -1.964", "O 1.614 -2.107 0.125", "O 0.356 0.019 -0.394", "O -1.919 0.434 -1.588", "O -0.306 -0.271 -3.517", "O 1.393 2.259 1.525", "H -1.686 2.218 1.322", "H -0.127 2.030 1.004", "H -0.751 0.427 3.789", "H 0.869 -0.981 3.018", "H 1.771 3.094 1.209", "H 2.949 -1.018 -2.195", "H 0.705 -2.473 -0.007", "H -1.321 0.145 -2.355", "H -2.841 0.285 -1.849", "H -0.585 -1.092 -3.951", "H 0.551 -0.484 -3.094", "H -1.225 -1.779 3.446", "H 1.965 1.553 1.141"], "saddle 3": ["O -1.147 1.690 0.718", "Al -1.551 0.048 -0.132", "Cl -3.673 0.316 0.583", "Cl -1.692 -2.220 -0.081", "As -0.328 -0.652 3.148", "O 2.634 0.070 0.373", "P 1.586 -0.674 -0.370", "O 1.978 -0.897 -1.909", "O 1.408 -2.121 0.261", "O 0.227 -0.019 -0.479", "O -1.901 0.515 -1.897", "O -0.146 -0.137 -3.660", "O 1.271 2.214 1.500", "H -1.777 2.081 1.343", "H -0.197 1.910 1.016", "H -0.519 0.163 4.424", "H 1.191 -0.565 3.215", "H 1.609 3.040 1.123", "H 2.885 -1.206 -2.076", "H 0.491 -2.466 0.144", "H -1.232 0.247 -2.627", "H -2.801 0.493 -2.261", "H -0.425 -0.886 -4.211", "H 0.637 -0.458 -3.165", "H -0.375 -1.986 3.887", "H 1.848 1.501 1.133"], "the products' complex": ["O -1.150 1.687 1.737", "Al -0.653 1.354 -0.082", "Cl -1.869 3.172 -0.754", "Cl -2.414 -0.164 -0.398", "As 0.312 -1.964 -3.188", "O 0.542 0.059 0.407", "P 0.832 -1.372 0.830", "O 1.055 -1.587 2.287", "O 2.144 -1.875 0.084", "O -0.331 -2.293 0.257", "O 0.895 2.596 0.149", "O -0.436 0.160 3.699", "O -0.060 1.127 -1.932", "H -2.044 2.015 1.923", "H 0.701 3.514 0.403", "H 0.471 -2.228 -4.678", "H 1.351 -2.995 -2.776", "H 0.157 -0.512 3.269", "H -1.123 -1.764 -0.025", "H 2.104 -1.821 -0.887", "H -0.870 1.079 2.506", "H 0.127 0.643 4.323", "H 1.594 2.280 0.746", "H -0.866 -2.908 -3.018", "H -0.576 1.585 -2.616", "H 0.107 0.211 -2.267"], "saddle 4": ["O -0.507 -1.949 1.177", "Al 0.901 -0.683 1.293", "Cl 2.493 -2.024 2.041", "Cl 0.087 0.204 3.188", "As 2.408 1.460 1.135", "O -0.842 0.917 0.170", "P -2.325 0.465 -0.282", "O -3.202 0.862 1.002", "O -2.735 1.198 -1.509", "O -2.360 -1.051 -0.302", "O 1.176 -0.912 -0.561", "O 0.867 1.465 -1.830", "O -0.545 -2.225 -2.008", "H -0.855 -2.276 2.023", "H -1.317 -1.658 0.608", "H 1.721 2.796 1.046", "H 3.269 1.694 2.347", "H -0.572 -3.188 -1.900", "H -3.306 1.820 1.127", "H 0.532 1.491 -2.740", "H 1.248 -0.091 -1.110", "H 0.555 -1.518 -1.089", "H -0.305 1.281 -0.584", "H 1.513 2.187 -1.761", "H 3.439 1.623 0.048", "H -1.338 -1.885 -1.529"], "intermediate 3": ["O -1.876 0.169 1.128", "Al 0.032 0.237 1.460", "Cl -0.404 0.335 3.680", "Cl 2.283 0.575 1.653", "As -0.187 2.890 1.169", "O 0.249 0.138 -0.507", "P -0.720 0.331 -1.824", "O 0.005 1.480 -2.663", "O -1.997 0.910 -1.305", "O -0.704 -0.967 -2.560", "O 0.154 -1.667 1.439", "O -0.476 -2.976 -0.704", "O 2.404 -1.050 -1.130", "H -2.128 0.511 0.208", "H -2.438 0.612 1.784", "H -1.547 3.545 1.143", "H 0.475 3.771 2.199", "H 2.956 -0.928 -0.337", "H 0.749 1.170 -3.209", "H 1.129 -0.352 -0.764", "H -0.095 -2.194 0.600", "H -0.188 -2.147 2.210", "H 0.230 -3.586 -0.969", "H -0.550 -2.318 -1.441", "H 0.393 3.517 -0.075", "H 2.248 -2.007 -1.186"], "saddle 5": ["O -0.972 -1.643 2.031", "Al 0.289 -0.393 1.318", "Cl 1.966 -1.225 2.627", "Cl -0.276 1.279 2.833", "As 1.982 1.355 0.271", "O -1.048 0.203 0.075", "P -2.633 0.486 0.284", "O -2.664 1.958 0.930", "O -3.304 0.568 -1.040", "O -3.112 -0.529 1.293", "O 0.781 -1.697 -0.046", "O -0.321 0.830 -2.146", "O 1.610 -0.963 -2.483", "H -0.903 -1.858 2.975", "H -1.928 -1.321 1.841", "H 2.969 0.955 -0.798", "H 1.441 2.614 -0.356", "H 2.514 -0.607 -2.513", "H -2.053 2.017 1.699", "H 0.397 0.193 -2.415", "H 1.423 -2.354 0.271", "H 1.093 -1.417 -0.952", "H -0.683 0.510 -1.012", "H -1.065 0.695 -2.756", "H 2.940 1.974 1.256", "H 1.559 -1.628 -3.189"], "saddle 6": ["O -2.024 -0.585 -2.119", "Al -2.388 0.023 -0.388", "Cl -2.702 2.197 -0.352", "Cl -4.568 -0.641 -0.679", "As -1.876 -1.326 1.600", "O 1.857 -0.991 -0.235", "P 0.962 -0.165 -1.215", "O 0.470 -0.917 -2.407", "O 1.877 1.029 -1.654", "O -0.258 0.410 -0.407", "O 0.863 -3.123 0.807", "O 0.398 1.853 1.422", "O 2.794 2.481 0.375", "H 0.035 1.108 0.511", "H -1.066 -0.810 -2.388", "H -1.244 -0.226 2.440", "H -3.213 -1.273 2.324", "H 1.447 -1.843 0.160", "H -2.655 -1.177 -2.559", "H 2.276 1.585 -0.919", "H 0.691 -3.805 0.138", "H -0.026 -2.855 1.132", "H 0.462 1.342 2.246", "H 1.321 2.145 1.186", "H 2.967 3.418 0.187", "H 3.602 2.144 0.796"], "intermediate 4": ["O 0.413 -2.610 -0.285", "Al 0.557 0.744 1.695", "Cl -0.323 2.297 2.977", "Cl 0.321 -1.156 2.760", "As 2.847 1.089 0.938", "O -3.008 0.772 -0.036", "P -1.667 0.205 -0.559", "O -1.747 -1.343 -0.518", "O -1.587 0.724 -2.012", "O -0.473 0.693 0.247", "O -3.278 0.900 2.496", "O 0.493 0.193 -3.327", "O 2.223 -1.095 -1.654", "H -0.846 -1.874 -0.445", "H 0.648 -2.498 0.653", "H 2.749 2.606 0.835", "H 3.485 1.107 2.320", "H -3.135 0.791 0.988", "H 0.918 1.010 -3.633", "H -0.719 0.501 -2.554", "H 2.963 -1.551 -2.087", "H -2.460 1.327 2.818", "H 1.160 -0.249 -2.741", "H -3.282 0.022 2.911", "H 1.112 -2.115 -0.785", "H 2.635 -0.491 -1.002"], "saddle 7": ["O 1.001 1.729 -1.585", "Al 0.540 1.305 0.276", "Cl 2.550 0.074 0.513", "Cl 1.490 3.324 0.854", "As -0.256 0.636 2.616", "O -1.785 -2.222 0.075", "P -0.562 -1.627 -0.549", "O 0.722 -2.303 0.105", "O -0.562 -2.011 -2.084", "O -0.403 -0.120 -0.450", "O -1.975 -1.864 2.612", "O 1.165 -0.357 -3.304", "O -1.175 2.319 -0.016", "H 1.088 0.974 -2.228", "H 1.751 2.327 -1.729", "H 0.901 0.643 3.595", "H -1.000 1.808 3.232", "H -1.923 -2.066 1.604", "H 0.949 -0.113 -4.220", "H 0.077 -1.459 -2.617", "H -1.985 1.786 0.053", "H -1.301 -0.908 2.742", "H 2.062 -0.729 -3.344", "H -1.527 -2.596 3.073", "H 1.468 -1.659 0.237", "H -1.311 3.106 0.539"]}, "run_times": ["search by a learned potential (OrbMol-v2) plus a model of solvation (26 atoms): 708 s on 32 vCPUs (AMD EPYC).", "convergence of saddles, with the descents to their ends, by B3LYP-D4 in C-PCM water, in PySCF, 14 runs (26 atoms): 634 to 1,446 s each on 16 vCPUs (AMD EPYC, Intel Xeon).", "relaxation of the lowest candidates by B3LYP-D4 in C-PCM water, in PySCF, 12 runs (26 atoms): 61 to 1,106 s each on 16 vCPUs (AMD EPYC, Intel Xeon).", "search by a learned potential (OrbMol-v2) plus a model of solvation, 5 runs (13 to 26 atoms): 104 to 3,252 s each on 16 vCPUs (AMD EPYC, Intel Xeon).", "vibrations by B3LYP-D4 in C-PCM water, in PySCF, 15 runs (26 atoms): 594 to 1,598 s each on 32 vCPUs (AMD EPYC, Intel Xeon).", "def2-TZVPD single points in PySCF, in four functionals in SMD water, and in ωB97M-V also in C-PCM and a vacuum, 24 runs (26 atoms): 507 to 997 s each on 8 vCPUs (AMD EPYC, Intel Xeon).", "search by a learned potential (OrbMol-v2) plus a model of solvation, 3 runs (4 to 9 atoms): 15 to 178 s each on 4 vCPUs (AMD EPYC).", "relaxation of the lowest candidates by B3LYP-D4 in C-PCM water, in PySCF, 5 runs (4 to 17 atoms): 17 to 276 s each on 4 vCPUs (AMD EPYC, Intel Xeon).", "vibrations by B3LYP-D4 in C-PCM water, in PySCF, 3 runs (4 to 9 atoms): 12 to 166 s each on 4 vCPUs (AMD EPYC).", "vibrations by B3LYP-D4 in C-PCM water, in PySCF, 3 runs (13 to 17 atoms): 196 to 213 s each on 16 vCPUs (AMD EPYC, Intel Xeon).", "def2-TZVPD single points in PySCF, in four functionals in SMD water, and in ωB97M-V also in C-PCM and a vacuum, 6 runs (4 to 17 atoms): 29 to 306 s each on 4 vCPUs (AMD EPYC, Intel Xeon).", "relaxation of the lowest candidates by B3LYP-D4 in C-PCM water, in PySCF (13 atoms): 161 s on 8 vCPUs (AMD EPYC)."]}